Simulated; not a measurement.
{"formula": "ScCuAu4Al2", "space_group": "R-3m", "property": "orbital make-up of the electronic states", "method": {"name": "r²SCAN, with Löwdin's projections of the states", "program": "our DFT code", "known_error": "In our tests on 61 crystals, our DFT code and VASP agreed within 0.05 eV on a centre and 1 point on a share nine times in ten, but another choice of orbitals often changes a share by 10 to 60% of itself, and typically moves a centre by 0.1 eV, or by 0.3 for an early metal's d and 0.7 for a metal's p."}, "notes": ["Our DFT code projects the states on free atoms' orbitals, made orthogonal by Löwdin's method, and our own script averages over energy, so counts and shares are approximate.", "A shell's centre is the mean energy of the middle 80% of its filled states, over all its element's atoms, and its marks are the means around their 10% and 90% points. Its count includes its share of the bonds, so a formally empty shell has one too.", "Energies are from the Fermi level, and states are counted down to −12 eV, or −17 for Sc 3d and Al 3p. A shell may have gaps between its marks, so its centre is a mean and needn't be a level. Weight in a distant band can pull a mark far out, and the centre too.", "Densities of states are of both spins, and are converged to about 5%, except beside narrow peaks and in dips. Those at the Fermi level are averaged over about 0.1 eV, so beside a steep edge they take in its tail.", "The rest of the states lies in shells that aren't named, such as most elements' outer s, or in no orbital, as between the atoms. Most metals' empty p shells aren't projected on, so their neighbours' counts and shares take in part of that weight.", "The d shell of Sc is wide enough to take in part of the neighbours' states, so its weight in the filled states and at the Fermi level can be too high.", "These states are calculated without spin–orbit coupling, which would split Au 5d."], "structure": {"cell": {"a": 4.406, "c": 23.823}, "sites": [["Sc", "3a", 0, 0, 0], ["Cu", "3b", 0, 0, 0.5], ["Au", "6c", 0, 0, 0.1285], ["Au", "6c", 0, 0, 0.3891], ["Al", "6c", 0, 0, 0.2449]], "relaxed_in": "r²SCAN", "starting_structure": "a calculated one from the Alexandria database"}, "values": {"filled_shells": {"Sc 3d": {"electrons_per_atom": 1.9, "centre_eV": -2.42, "lower_mark_eV": -6.4, "upper_mark_eV": -0.2}, "Cu 3d": {"electrons_per_atom": 9.8, "centre_eV": -2.71, "lower_mark_eV": -4.7, "upper_mark_eV": -1.9}, "Au 5d": {"electrons_per_atom": 9.6, "centre_eV": -5.4, "lower_mark_eV": -6.8, "upper_mark_eV": -3.6}, "Al 3p": {"electrons_per_atom": 2.6, "centre_eV": -4.06, "lower_mark_eV": -7.6, "upper_mark_eV": -0.6}}, "states_at_the_fermi_level_per_eV_per_atom": 0.37, "mean_states_per_eV_per_atom_in_ranges_from_the_fermi_level": {"−1.5 to 0 eV": 0.37, "−0.3 to 0 eV": 0.37, "0 to 0.3 eV": 0.4, "0 to 1.5 eV": 0.35}, "shares_at_the_fermi_level_percent": {"Sc 3d": 32, "Al 3p": 26, "Au 5d": 12, "Cu 3d": 4, "the rest": 26}, "states_at_the_fermi_level_per_eV_per_atom_of_its_element": {"Sc 3d": 0.94, "Cu 3d": 0.12, "Au 5d": 0.089, "Al 3p": 0.39}}, "ground_state": {"method": "r²SCAN", "program": "our DFT code", "energy_above_hull_meV_per_atom": 85, "magnetic_order": "none"}, "notes_on_the_results": {"notes": ["Within 1.5 eV of the Fermi level the density of states, per eV and atom and averaged over about 0.1 eV, is highest (0.44) at +0.35 eV. Within 1.5 eV of the Fermi level it is lowest (0.26) at +0.95 eV."]}, "run_times": {"this_property": ["Our DFT code, r²SCAN single point with density of states (8 atoms, 10×10×10 k-mesh, 17×17×17 k-mesh for the density of states): 49 s on 16 vCPUs (Intel Xeon)."]}}